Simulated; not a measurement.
{"formula": "Ca2GeO4", "space_group": "Pnma", "property": "barrier to an ion's migration", "of": {"ion": "Ca", "charge": 2, "mechanism": "interstitial", "path": "the easiest"}, "method": {"name": "r²SCAN in a supercell, on paths from nudged elastic bands in the learned potential PET-MAD", "program": "The DFT code, with UPET 0.3.1 and ASE 3.30 for the paths", "known_error": "For insulators' own interstitials we have compared only four barriers with measurements, and plain r²SCAN was 0.2 to 0.4 eV too low for F in three fluorites, and 0.06 for Ag in AgBr."}, "notes": ["The barrier is the least energy, above the lowest form of one isolated interstitial, at which the hops that were found join into an endless path. The energy to make the interstitial, its binding to other defects, and zero-point motion are left out.", "The supercell has 56 atoms and repeats every 8.6 Å, with the crystal's lattice held. The interstitial is made by adding Ca²⁺, against a uniform background charge, so no polaron goes with it.", "The potential's own figures, the hops' lengths and the size corrections come from structures that the learned potential PET-MAD relaxed and DFT didn't. The potential was trained on r²SCAN, and has no notion of charge.", "Each energy has its own size correction, for the strain between the defect and its periodic copies, which the potential finds in a cell of 224 atoms.", "An element's sites are numbered in the order in which the structure lists them.", "The search follows a limited number of forms and hops, and can miss a lower path.", "Fixed settings of the search for hops, unless a run says otherwise: BFGS relaxes the defect's forms to 0.015 eV/Å or for 150 steps, whichever comes first. Each hop is first relaxed halfway along, in up to 5 of the roomiest ways past the atoms in between. Only hops that may bear on a barrier, and a few more, get a band, by one of those ways. Another way gets one only if its middle lies below that band's top, so a lower way can be missed. A band starts with 5 to 9 images between its ends, and has springs of 1 eV/Å² and the improved tangent. FIRE moves it to 0.3 eV/Å or for 25 steps, and then, with its top image climbing and looser limits for the others, to 0.04 eV/Å or for 80 steps. A band that passes a resting place is split there. A top image that hasn't settled is then moved on its own, by BFGS. A hop is given up if its ends relax to other places, if over 0.12 eV/Å is left on its top image, or if an atom jumps over 2.2 Å between images. In a larger cell BFGS relaxes each form and saddle to 0.01 eV/Å or for 110 steps, with a saddle kept from moving along its unstable mode, or along its band if none is found. It counts as lost there if its fastest atom's distance to one of its 4 nearest neighbours changes by over 0.3 Å. Any band still running 120 minutes into the search is stopped, and so is any relaxation at 180 minutes.", "Fixed settings of the denser bands in PET-MAD: up to 12 hops that still have no saddle, and may decide the easiest path or the barrier that was asked for, get such bands from two starts, and keep the lower. Those have 7 to 35 images between their ends, whatever number the run has set, and springs of 5 eV/Å². FIRE moves them whole for up to 250 steps, and only then do their top images climb, by BFGS. They are given up 220 minutes into the search, and in this potential the search's other two limits on time are 180 minutes longer than usual.", "Fixed settings of DFT's correction of a hop: it takes up to 10 quasi-Newton steps, which start from the potential's force constants and move no atom over 0.2 Å. They end once the next is predicted to change the energy by under 0.02 eV, or 0.06 after the last that is allowed, and that change is added. A saddle whose first forces reach 0.15 eV/Å (rms) is also tested by a step off it, if any step is left.", "The remaining notes are on the crystal's structure and ground state.", "The gap in r²SCAN is typically 20 to 30% too narrow, by our tests."], "caution": "The crystal's structure or ground state is in some doubt; see the notes after the results.", "values": {"barrier_eV": 0.47, "path_crosses_the_crystal": "along b", "hops_calculated_in_DFT": [{"between": "form A and form B", "atoms_move_by_Å": [1.61, 1.59], "saddle_above_the_lowest_form_eV": 0.47}], "energy_above_the_lowest_form_eV": {"form A": 0.0, "form B": 0.36}, "neighbours_of_the_ion_that_moves_farthest": {"at_the_limiting_saddle": "3 O at 2.13 to 2.21 Å, 2 more O at 2.68 to 2.82 Å and 1 Ge at 2.84 Å", "nearest_other_atom_there": "Ca at 2.99 Å", "nearest_O_there_had_they_not_moved": "2.04 to 2.22 Å"}, "size_correction_in_the_barrier_eV": -0.09, "by_the_learned_potential_alone": {"barrier_eV": 0.53, "energies_along_the_limiting_hop_without_size_correction_eV": [0.0, 0.1, 0.31, 0.53, 0.62, 0.5, 0.45], "limiting_hop_bows_by_Å": 0.1}}, "structure": {"cell": {"a": 11.388, "b": 6.778, "c": 5.238}, "sites": [["Ca", "4a", 0, 0, 0], ["Ca", "4c", 0.2204, 0.25, 0.4922], ["Ge", "4c", 0.4039, 0.25, 0.9303], ["O", "4c", 0.0461, 0.25, 0.7124], ["O", "4c", 0.4072, 0.25, 0.2634], ["O", "8d", 0.1637, 0.5438, 0.2837]], "relaxed_in": "r²SCAN", "starting_structure": "a measured one from the Crystallography Open Database"}, "ground_state": {"method": "r²SCAN", "program": "dft", "energy_above_hull_meV_per_atom": 0, "magnetic_order": "none"}, "notes_on_the_results": {"notes": ["As the potential relaxes it, without DFT, the interstitial can rest in several forms. Form A is at (0.19, 0.25, 0.03), with 5 O at 2.24 to 2.43 Å, 1 more O at 2.66 Å, 1 Ge at 2.65 Å and 4 Ca at 2.86 to 3.09 Å. Form B, which is 0.39 eV higher, is a pair of Ca atoms 3.19 Å apart, in place of one on a site of Ca1.", "On the potential's interstitial and saddle, r²SCAN found forces of 0.13 eV/Å (rms). Relaxing them in r²SCAN moved atoms by up to 0.05 Å. That took 1 step for the interstitial and 1 step for the saddle.", "Of 23 candidate hops, the potential has a finished band for 16. The search dropped 1 of the 23 beforehand, for lying over about 5 eV halfway or for sliding to another resting place. With no correction for the cell's size, it has the limiting hop's top at 0.62 eV. The lowest hops that this calculation left to the potential are one from form A to form B, in which 3 atoms move together, by 2.78, 2.44 and 1.59 Å, with its top at 1.17 eV; one from form A to form A, in which 2 atoms move together, by 2.85 and 2.44 Å, at 1.17 eV; one from form A to form B, in which 2 atoms move together, by 3.52 and 1.59 Å, at 1.69 eV. Those with no finished band include one from form B to form B, in which 4 atoms move, by 3.46, 2.69, 1.59 and 1.59 Å, whose roughly relaxed middle lies at 1.20 eV.", "Joining hops into one network in all three directions takes 1.41 eV, by a calculation that rests partly on structures which only the potential relaxed.", "In the supercell the potential has 0.62 eV for the saddle that limits its own easiest path, and on the same structures, with no atom moved, a second potential, PET-OMat, has 0.51 eV.", "The remaining notes are on the crystal's structure and ground state.", "Learned potentials relaxed some other structures of this formula and put them higher, and DFT didn't calculate them, so one may still be lower."]}, "run_times": {"this_property": ["The learned potential PET-MAD, relaxations and nudged elastic bands for an interstitial's hops, then single points of the smaller cell in PET-OMat (57 atoms, at least 16 paths, minima and saddles relaxed again with 225 atoms): 80 min on 16 vCPUs (AMD EPYC).", "The learned potential PET-MAD, finite-difference Hessian to precondition DFT's steps, 3 runs (57 atoms): 29 to 44 s each on 4 vCPUs (Intel Xeon), summing to 1.8 min.", "r²SCAN single point, 6 runs (57 atoms, 1 k-point, charged cell): 16 to 27 s each on 4 vCPUs (Intel Xeon), summing to 2.1 min.", "Together these used 22 vCPU-hours."]}}